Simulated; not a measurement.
{"material": "amorphous Ge₂₃Te₆₆Se₁₁", "family": "selector and phase-change alloys", "design": {"base": "Te", "second": "Se", "second_percent": 11, "third": "Ge", "third_percent": 23, "fourth": null, "fourth_percent": 0}, "nominal_atomic_percent": {"Ge": 23.0, "Se": 11.0, "Te": 66.0}, "method": "One cell of this glass, which learned potentials quenched from the melt and DFT then relaxed. One cell's values scatter about the glass's. The melts were cooled under a load, which was chosen to bring six trial glasses near their measured densities. So fast a quench leaves more disorder than a real glass has, and the composition may really crystallise or unmix. VASP then calculated the cells in r²SCAN+rVV10 at one k-point, without spin. A cell counts as relaxed if no force is over 0.15 eV/Å. A learned potential proposes how the ions follow a strain or a field, and directions in which it slides are pinned. That can leave one cell's modulus a fifth too high. The moduli are Voigt's averages, an upper bound. Neighbours are counted within 0.4 Å of the sum of their covalent radii but not across four-membered rings, and their means are over the atoms. The mean bond length averages each kind of bond's median. The formation energy is from the elements' crystals and molecules, whose runs had their own cutoff and k-meshes, with no correction. The electrons' responses are plain r²SCAN's. The spectrum is of independent electrons on a finer mesh, with the empty bands raised by HSE06's shift. Tauc's line is fitted where α is 100,000 to 400,000 per cm. The index is at 1550 nm, from that spectrum alone. The index leaves out the defects' absorption, below the Tauc gap or under 0.25 eV in r²SCAN. A nearly gapless cell's index can be a fifth from the others'.", "check_against_measurements": {"summary": "Against measurements on chalcogenide films and glasses, this method's mean error, and its root-mean-square error in a change, were: density 3% low and 4% (32 cases, and 1 with no value); Young's modulus 14% low and 20% (32 cases); index 7% high and 11% (18 cases); dielectric constant κ 4% high and 24% (8 cases, and 2 with no value); Tauc gap 22% low and 29% (27 cases). Over amorphous materials of all sorts, they were 1% high and 2% for 50 bond lengths, and 1% high and 13% for 53 coordination numbers. Between like materials the Tauc gap did no better than predicting no change. There were too few cases to judge dielectric constant κ. No formation energy or thermal conductivity was compared.", "properties": {"density": {"bar": "met", "least_change_taken_as_resolved": "10%"}, "Young's modulus": {"bar": "missed, with an error in a change of 20%, against a bar of 13% and 44% for predicting no change", "least_change_taken_as_resolved": "22%"}, "refractive index": {"bar": "missed, with an error in a change of 11%, against a bar of 3.5% and 22% for predicting no change", "least_change_taken_as_resolved": "13%"}, "mean bond length": {"bar": "missed, with an error in a change of 2.7% among films, against a bar of 2% and 22% for predicting no change", "least_change_taken_as_resolved": "4%"}, "mean coordination number": {"bar": "missed, with an error in a change of 13% (15% among films), against a bar of 10% and 69% for predicting no change", "least_change_taken_as_resolved": "17%"}}, "failed": {"Tauc gap, between like materials": "an error in a change of 29%, against a bar of 9% and 24% for predicting no change"}}, "atoms_in_the_cell": {"Ge": 23, "Se": 11, "Te": 66}, "density_g_per_cm3": 5.153, "youngs_modulus_gpa": 17.17, "mean_coordination": 2.52, "mean_bond_length_angstrom": 2.637, "formation_energy_ev_per_atom": 0.032, "refractive_index": 3.916, "tauc_gap_ev": 0.85, "bulk_modulus_gpa": 13.931, "shear_modulus_gpa": 6.632, "hse06_gap_between_levels_at_gamma_ev": 0.888, "failures": ["It gave no response to a field. The electrons didn't reach self-consistency."], "structure_from_the_learned_potential": {"cubic_cell_side_angstrom": 15.129, "positions_angstrom": {"Ge": [[2.469, 11.948, 14.186], [4.939, 1.469, 2.363], [11.1, 3.228, 0.727], [8.118, 15.027, 7.35], [13.573, 4.017, 5.681], [7.714, 3.382, 7.572], [10.099, 7.914, 0.937], [5.776, 10.409, 1.664], [11.417, 1.707, 12.95], [11.521, 5.722, 0.829], [10.214, 5.738, 6.224], [2.133, 10.949, 1.335], [15.126, 10.054, 8.243], [11.135, 9.995, 8.926], [4.741, 0.592, 13.694], [11.226, 13.591, 7.835], [4.827, 12.136, 13.476], [5.833, 4.531, 13.049], [14.579, 11.983, 13.265], [13.357, 11.395, 1.408], [14.152, 0.691, 6.68], [11.21, 12.891, 13.708], [4.934, 6.489, 9.807]], "Se": [[6.108, 13.893, 14.408], [12.606, 2.44, 7.178], [12.063, 13.314, 0.809], [6.323, 15.082, 8.876], [10.145, 12.09, 9.352], [12.559, 6.171, 5.883], [12.866, 12.96, 11.989], [10.061, 0.342, 8.67], [13.855, 10.153, 14.602], [7.895, 1.738, 5.866], [0.315, 12.168, 2.367]], "Te": [[5.522, 8.738, 8.622], [2.039, 14.641, 4.739], [8.536, 7.724, 3.143], [10.005, 4.3, 8.356], [7.106, 5.427, 10.905], [1.404, 10.691, 12.118], [12.369, 1.962, 10.561], [5.099, 12.292, 6.887], [8.962, 7.98, 6.896], [6.1, 6.211, 15.024], [1.531, 0.889, 7.383], [8.482, 15.003, 1.273], [13.888, 0.15, 4.154], [0.997, 0.699, 11.979], [8.239, 12.85, 5.86], [3.113, 1.244, 0.449], [1.272, 2.717, 9.78], [12.18, 9.705, 2.995], [6.803, 2.364, 9.797], [2.377, 8.524, 5.69], [8.167, 10.673, 2.552], [12.307, 5.661, 13.388], [0.763, 13.956, 14.426], [14.599, 9.046, 4.293], [5.696, 9.867, 14.224], [5.074, 12.168, 10.908], [13.436, 9.868, 10.245], [10.868, 13.529, 5.257], [9.786, 3.69, 13.54], [13.739, 13.834, 8.328], [8.477, 7.243, 14.014], [6.92, 10.06, 10.586], [4.175, 4.885, 3.048], [4.588, 14.878, 5.864], [13.776, 7.057, 10.208], [14.988, 6.658, 13.534], [10.059, 1.706, 2.611], [6.345, 5.213, 6.302], [9.73, 14.863, 12.928], [4.079, 4.948, 7.913], [13.651, 2.975, 3.25], [11.224, 9.54, 6.395], [4.064, 12.247, 2.465], [2.473, 11.536, 6.316], [3.277, 4.339, 12.627], [1.923, 11.58, 9.091], [0.736, 7.613, 7.937], [2.396, 8.334, 1.451], [13.157, 1.868, 14.85], [1.591, 6.063, 4.335], [6.376, 3.56, 1.824], [8.978, 4.857, 4.145], [0.576, 5.074, 0.531], [3.184, 6.9, 11.68], [6.551, 14.706, 3.274], [3.574, 15.088, 11.412], [14.197, 11.188, 6.038], [0.95, 4.351, 6.386], [9.403, 11.021, 13.505], [4.858, 8.221, 2.763], [10.92, 8.897, 12.597], [14.24, 3.926, 11.137], [3.188, 2.387, 4.081], [6.808, 2.132, 13.441], [9.736, 8.114, 10.032], [13.713, 5.945, 2.288]]}}, "structure_relaxed_by_dft": {"cubic_cell_side_angstrom": 15.229, "positions_angstrom": {"Ge": [[2.512, 11.995, 14.294], [4.962, 1.751, 2.077], [11.068, 3.431, 0.825], [8.125, 15.148, 7.357], [13.738, 4.016, 5.726], [7.802, 3.411, 7.654], [10.106, 7.999, 1.03], [5.843, 10.512, 1.696], [11.326, 1.651, 13.131], [11.657, 5.876, 0.857], [10.4, 5.743, 6.402], [2.107, 11.052, 1.358], [0.005, 10.15, 8.337], [11.242, 10.037, 9.082], [4.777, 0.555, 13.644], [11.223, 13.632, 7.851], [4.866, 12.159, 13.57], [5.823, 4.369, 13.049], [14.744, 12.024, 13.366], [13.463, 11.432, 1.401], [14.227, 0.638, 6.595], [11.33, 12.913, 13.738], [5.02, 6.547, 9.937]], "Se": [[6.076, 13.961, 14.507], [12.749, 2.422, 7.173], [12.211, 13.376, 0.714], [6.305, 15.208, 8.866], [10.245, 12.149, 9.467], [12.728, 6.168, 5.982], [13.023, 12.96, 12.049], [10.075, 0.296, 8.689], [14.094, 10.18, 14.735], [7.936, 1.804, 5.911], [0.276, 12.24, 2.416]], "Te": [[5.648, 8.764, 8.729], [2.062, 14.756, 4.554], [8.614, 7.777, 3.255], [10.125, 4.247, 8.495], [7.177, 5.413, 11.029], [1.46, 10.762, 12.171], [12.317, 1.887, 10.762], [5.046, 12.609, 7.046], [9.129, 7.971, 7.071], [5.95, 6.015, 15.188], [1.556, 0.737, 7.126], [8.711, 15.212, 1.251], [13.981, 0.204, 4.053], [0.965, 0.622, 11.907], [8.142, 12.997, 5.811], [3.107, 1.417, 0.219], [1.075, 2.57, 9.699], [12.254, 9.77, 3.016], [6.831, 2.372, 9.836], [2.348, 8.709, 5.807], [8.156, 10.698, 2.781], [12.477, 5.736, 13.504], [0.797, 14.023, 14.486], [14.682, 9.111, 4.346], [5.934, 9.957, 14.351], [5.132, 12.191, 11.004], [13.587, 9.791, 10.41], [10.809, 13.57, 5.289], [9.82, 3.728, 13.673], [13.756, 13.927, 8.288], [8.389, 7.134, 14.23], [7.029, 10.135, 10.671], [4.167, 5.092, 3.426], [4.578, 15.168, 5.75], [13.783, 7.018, 10.196], [15.153, 6.638, 13.636], [9.742, 2.138, 2.706], [6.45, 5.312, 6.465], [9.787, 14.78, 12.829], [4.178, 4.978, 8.054], [13.919, 3.053, 3.268], [11.352, 9.571, 6.54], [4.1, 12.356, 2.449], [2.507, 11.694, 6.318], [3.285, 4.238, 12.502], [1.956, 11.723, 9.082], [0.855, 7.726, 8.085], [2.413, 8.429, 1.422], [12.929, 1.799, 15.154], [1.644, 6.056, 4.358], [6.664, 3.821, 1.73], [9.133, 4.95, 4.31], [0.557, 4.982, 0.496], [3.31, 6.904, 11.873], [6.616, 15.069, 3.047], [3.536, 15.049, 11.425], [14.281, 11.249, 6.096], [0.977, 4.487, 6.543], [9.456, 11.103, 13.621], [4.811, 8.387, 2.807], [10.864, 8.825, 12.832], [14.253, 3.852, 11.136], [3.269, 2.455, 4.011], [6.901, 2.038, 13.454], [9.816, 8.147, 10.212], [13.91, 6.048, 2.268]]}}, "run_times": ["melt and quench on a learned NEP in LAMMPS, and an anneal on PET-MAD-S 1.6, 6 runs (100 atoms): 944 to 1,120 s each on 4 vCPUs (AMD EPYC).", "r²SCAN+rVV10 relaxation in VASP, 6 runs (100 atoms): 787 to 1,948 s each on 16 vCPUs (AMD EPYC, Intel Xeon).", "r²SCAN response to a field in VASP, with no result, 2 runs: 118 to 10,200 s each on 16 vCPUs (AMD EPYC, Intel Xeon).", "r²SCAN+rVV10 elastic constants in VASP, 6 runs (100 atoms): 892 to 1,640 s each on 16 vCPUs (AMD EPYC).", "HSE06 levels in VASP, 4 runs (100 atoms): 229 to 335 s each on 16 vCPUs (AMD EPYC, Intel Xeon).", "r²SCAN optical spectrum in VASP, 4 runs (100 atoms): 431 to 836 s each on 16 vCPUs (AMD EPYC, Intel Xeon).", "r²SCAN response to a field in VASP, 2 runs (100 atoms): 2,555 to 3,770 s each on 16 vCPUs (AMD EPYC).", "r²SCAN+rVV10 force constants in VASP, 2 runs (100 atoms): 914 to 1,105 s each on 16 vCPUs (AMD EPYC)."]}